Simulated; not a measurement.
{"formula": "BiMnO(AsO4)", "space_group": "P-1", "property": "relaxed structure and formation energy", "method": {"name": "r²SCAN+U (U = 1.7 eV on Mn)", "program": "dft", "known_error": "On oxides and halides with a U in our tests, it missed measured formation enthalpies by 0.03 eV per atom and volumes by 1% on average. Its competing phases and elements may have used any of our builds. Put on one zero, their energies agreed within 0.13 meV per atom in nine of ten, but about one magnetic run in fifty ended in another state."}, "notes": ["A learned potential took the relaxation's first steps, and DFT finished it. No distortion of lower symmetry was looked for, except any that an order of spins or orbitals brings, so the crystal may be unstable against one.", "The values with spin–orbit coupling rest on a further run, with no atom moved and the spins started along c. All the others leave it out. In our tests on four compounds of Pb, formation energies lay 0.12 eV per atom below measured enthalpies on average without the coupling, and 0.03 below with it.", "The hull is built from a list of measured and predicted phases of these elements, in the same method. Most of those were relaxed by a learned potential and then loosely by DFT, which in a few left the potential's cell as it was.", "The energies of the metals with a U, and of O₂, F₂ and Cl₂, each have a shift that is fitted to measured formation enthalpies.", "A label such as O1 counts that element's sites, in the structure's order.", "Our list of phases has no other structure of this formula, so none was compared.", "Its gap is called direct or indirect in the zone of the magnetic cell, which is twice as large as the crystal's primitive cell and folds its bands.", "In our tests on oxides of divalent Mn or Ni, the gap in r²SCAN with a U was mostly too narrow, by up to 1.8 eV.", "With spin–orbit coupling a gap in r²SCAN+U is usually too narrow, so it needn't be nearer the real one than the gap without.", "r²SCAN+U can choose the wrong magnetic order, or give one to a crystal that really has none."], "caution": "Some of these results are doubtful; see the notes after them.", "values": {"formation_energy_eV_per_atom": -1.693, "energy_above_hull_meV_per_atom": 0, "band_gap_eV": 2.73, "gap_is_direct": true, "least_direct_gap_eV": 2.73, "density_g_per_cm3": 6.25, "volume_Å3_per_atom": 13.91, "magnetic_order": "antiferromagnetic", "kind_of_order_is_decided_in_this_method": true, "net_moment_μB_per_formula_unit": 0.0, "formation_energy_with_spin_orbit_eV_per_atom": -1.636, "band_gap_with_spin_orbit_eV": 2.49, "dimensions_of_bonding": 3, "is_polar": false, "nearest_neighbours_Å": {"As–O": 1.68, "Bi–O": 2.11, "Mn–O": 2.12}, "neighbours": {"Bi": "5 O at 2.11 to 2.42 Å", "Mn": "6 O at 2.12 to 2.32 Å [MnO₆ octahedron, angles 76 to 104°]", "As": "4 O (1 at 1.68 and 3 at 1.70 Å) [AsO₄ tetrahedron, angles 106 to 114°]", "O1, O2 and O5": "1 As at 1.70 Å, 1 Mn at 2.18 to 2.28 Å and 1 Bi at 2.34 to 2.42 Å", "O3": "2 Bi at 2.11 and 2.25 Å and 2 Mn at 2.14 and 2.32 Å", "O4": "1 As at 1.68 Å and 1 Mn at 2.12 Å (As–O–Mn 124°)"}, "shortest_distances_of_other_pairs_Å": {"Bi–Bi": 3.43, "Bi–Mn": 3.43, "Mn–Mn": 3.46}, "lowest_mixture_of_other_formulas": [{"formula": "BiAsO4", "space_group": "I4_1/a", "share_of_atoms": 0.5, "formation_energy_eV_per_atom": -1.529, "structure_is_from": "the Materials Project"}, {"formula": "Mn3O4", "space_group": "I4_1/amd", "share_of_atoms": 0.292, "formation_energy_eV_per_atom": -2.061}, {"formula": "BiAsO3", "space_group": "P2_1/c", "share_of_atoms": 0.208, "formation_energy_eV_per_atom": -1.432, "structure_is_by_analogy": true}], "energy_above_that_mixture_meV_per_atom": -29}, "structure": {"cell": {"a": 5.383, "b": 6.922, "c": 6.917, "alpha": 109.42, "beta": 96.45, "gamma": 109.05}, "sites": [["Bi", "2i", 0.0881, 0.027, 0.2565], ["Mn", "2i", 0.3269, 0.7159, 0.8669], ["As", "2i", 0.3489, 0.6193, 0.3224], ["O", "2i", 0.0967, 0.3752, 0.2828], ["O", "2i", 0.2218, 0.7245, 0.1637], ["O", "2i", 0.2637, 0.0469, 0.003], ["O", "2i", 0.3679, 0.407, 0.7397], ["O", "2i", 0.429, 0.7917, 0.5819]], "relaxed_in": "r²SCAN+U (U = 1.7 eV on Mn)", "before_relaxation": {"source": "a calculated one from the Materials Project", "space_group": "P-1", "cell": {"a": 5.474, "b": 7.011, "c": 7.035, "alpha": 109.34, "beta": 96.68, "gamma": 108.99}, "sites": [["Bi", "2i", 0.0918, 0.0281, 0.2552], ["Mn", "2i", 0.327, 0.7168, 0.8672], ["As", "2i", 0.3496, 0.6188, 0.3224], ["O", "2i", 0.0936, 0.3743, 0.2821], ["O", "2i", 0.2228, 0.7258, 0.1635], ["O", "2i", 0.2647, 0.0467, 0.0011], ["O", "2i", 0.367, 0.4077, 0.7397], ["O", "2i", 0.4315, 0.7919, 0.5831]]}}, "notes_on_the_results": {"notes": ["Through its 5 O, Bi shares edges with 1 Bi and 3 Mn, and corners with 1 Mn and 3 As. Through its 6 O, Mn shares edges with 3 Bi and 1 Mn, and corners with 1 Bi and 4 As. Through its 4 O, As shares corners with 3 Bi and 4 Mn.", "The formation energy is relative to rhombohedral Bi, Mn's fitted energy, black As (not its usual form) and O₂'s fitted energy.", "The relaxed crystal is itself among the listed phases, one from the Materials Project, and the Materials Project or the COD lists a sample in its space group.", "Occupations of the d shells' natural orbitals, out of 1 for each spin, with U = 1.7 eV on Mn: Mn, majority 1.00 × 3, 0.99 × 2 and minority 0.08 × 2, 0.03, 0.02 × 2.", "Its band edges weren't searched for again with spin–orbit coupling, so its gap with that may be too wide."]}, "run_times": {"relaxation_and_ground_state": ["r²SCAN+U single point (16 atoms, 48 k-points, spin-polarised): 15 s on 4 vCPUs (Intel Xeon 6975P-C).", "r²SCAN+U single point, 21 runs (spin-polarised): from 6 s (16 atoms, 48 k-points, light settings) to 34 s (32 atoms, 105 k-points) on 16 vCPUs (AMD EPYC), summing to 3.8 min.", "r²SCAN+U single point (16 atoms, 180 k-points, spin-polarised): 3 s on one H100 GPU.", "r²SCAN+U relaxation (16 atoms, 48 k-points, spin-polarised, 7 steps): 5 s on one H100 GPU.", "r²SCAN+U single point with band energies, 3 runs (32 atoms, spin-polarised): from 34 s (18 k-points, bands at 15 k-points) to 70 s (105 k-points, bands at 108 k-points) on 16 vCPUs (AMD EPYC), summing to 2.5 min.", "r²SCAN+U single point with band energies (32 atoms, 105 k-points, bands at 40 k-points, spin-polarised): 4 s on one H100 GPU.", "r²SCAN+U+SOC single point with band energies (32 atoms, 18 k-points, bands at 15 k-points): 4.1 min on 16 vCPUs (AMD EPYC).", "Together these used 2.8 vCPU-hours and 13 s of an H100."]}}